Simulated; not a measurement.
{"formula": "FeCu8", "space_group": "I4/mmm", "property": "relaxed structure and formation energy", "method": {"name": "r²SCAN", "program": "dft", "known_error": "On magnetic metals in our tests, it missed measured formation enthalpies by 0.08 eV per atom and volumes by 2% on average. Its competing phases and elements may have used any of our builds. Put on one zero, their energies agreed within 0.13 meV per atom in nine of ten, but about one magnetic run in fifty ended in another state."}, "notes": ["A learned potential took the relaxation's first steps, and DFT finished it. No distortion of lower symmetry was looked for, except any that an order of spins or orbitals brings, so the crystal may be unstable against one.", "The hull is built from a list of measured and predicted phases of these elements, in the same method. Most of those were relaxed by a learned potential and then loosely by DFT, which in a few left the potential's cell as it was.", "In our tests the cohesive energies of 22 transition metals missed by 0.4 eV per atom on average, and a compound carries its elements' errors in proportion.", "The states at the Fermi level are averaged over about 0.1 eV.", "A label such as Cu1 counts that element's sites, in the structure's order.", "The formation energy is relative to ferromagnetic bcc Fe and fcc Cu.", "Our list of phases has no other structure of this formula, so none was compared.", "r²SCAN puts the magnetic metals Cr, Fe and Co too low in energy beside many of their compounds, so one that has been made can seem unstable, most of all where that element is among its competing phases. In our tests, the formation energies of CoSb, Co₂P, Zr₂Co, HfCo₂, FeGe, FeSi and Cr₃Si lay about 0.1 to 0.2 eV per atom above measured ones, but those of Pt's alloys with Cr or Fe (CrPt₃, FePt, FePt₃ and Fe₃Pt) lay about as far below.", "r²SCAN can give a metal moments that are too large, or that the real one lacks, and can choose the wrong order."], "structure": {"cell": {"a": 7.646, "c": 3.568}, "sites": [["Fe", "2a", 0, 0, 0], ["Cu", "8h", 0.3329, 0.3329, 0], ["Cu", "8i", 0.3335, 0, 0]], "relaxed_in": "r²SCAN", "before_relaxation": {"source": "a calculated one from the Alexandria database", "space_group": "I4/mmm", "cell": {"a": 7.821, "c": 3.528}, "sites": [["Fe", "2a", 0, 0, 0], ["Cu", "8h", 0.3339, 0.3339, 0], ["Cu", "8i", 0.3329, 0, 0]]}}, "values": {"formation_energy_eV_per_atom": 0.078, "energy_above_hull_meV_per_atom": 78, "cohesive_energy_eV_per_atom": 3.9, "band_gap_eV": 0.0, "states_at_fermi_level_per_eV_per_atom": 0.43, "unenhanced_sommerfeld_coefficient_mJ_per_K2_per_mol_of_atoms": 1.01, "density_g_per_cm3": 8.98, "volume_Å3_per_atom": 11.59, "magnetic_order": "antiferromagnetic", "kind_of_order_is_decided_in_this_method": true, "net_moment_μB_per_formula_unit": 0.0, "dimensions_of_bonding": 3, "is_polar": false, "nearest_neighbours_Å": {"Cu–Cu": 2.53, "Fe–Cu": 2.54}, "neighbours": {"Fe": "12 Cu (8 at 2.54 and 4 at 2.55 Å) [cuboctahedron]", "Cu1": "10 Cu at 2.53 to 2.56 Å and 2 Fe at 2.54 Å [cuboctahedron]", "Cu2": "11 Cu (4 at 2.53, 4 at 2.54 and 3 at 2.55 Å) and 1 Fe at 2.55 Å [cuboctahedron]"}, "shortest_distances_of_other_pairs_Å": {"Fe–Fe": 3.57}, "lowest_mixture_of_other_formulas": [{"formula": "Cu", "share_of_atoms": 0.889}, {"formula": "Fe", "share_of_atoms": 0.111}], "energy_above_that_mixture_meV_per_atom": 78}, "run_times": {"relaxation_and_ground_state": ["The learned potential PET-OMat, first guess at the structure, which DFT may not use (9 atoms): 7 s on 4 vCPUs (AMD EPYC).", "r²SCAN single point, 2 runs (9 atoms): 9 s (648 k-points, light settings) and 13 s (81 k-points, spin-polarised) on 4 vCPUs (AMD EPYC).", "r²SCAN single point, 4 runs (spin-polarised): from 11 s (18 atoms, 324 k-points, light settings) to 3.8 min (36 atoms, 192 k-points, light settings) on 16 vCPUs, summing to 5.4 min.", "r²SCAN relaxation, 3 runs (spin-polarised): from 83 s (9 atoms, 375 k-points, 7 steps) to 7.1 min (18 atoms, 648 k-points, 6 steps) on 16 vCPUs, summing to 9.9 min.", "r²SCAN single point, 2 runs (9 atoms, spin-polarised, light settings): 54 s (648 k-points) and 71 s (768 k-points) on 4 vCPUs (AMD EPYC).", "r²SCAN single point, 3 runs (spin-polarised): from 26 s (9 atoms, 1,029 k-points) to 3.9 min (18 atoms, 648 k-points) on 16 vCPUs (Intel Xeon), summing to 5.5 min.", "r²SCAN single point (36 atoms, 192 k-points, spin-polarised, light settings): 6.7 min on 32 vCPUs (AMD EPYC).", "r²SCAN relaxation, 2 runs (18 atoms, spin-polarised): 49 s (192 k-points, 7 steps) and 65 s (648 k-points, 6 steps) on 16 vCPUs (Intel Xeon).", "r²SCAN single point with band energies (18 atoms, 648 k-points, bands at 128 k-points, spin-polarised): 62 s on 16 vCPUs (Intel Xeon).", "Together these used 10 vCPU-hours."]}}